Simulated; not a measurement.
{"material": "amorphous SiO₂/largely crystalline HfO₂ with an oxide layer of 75% Ge and 25% Po", "family": "dipole layers between amorphous silica and largely crystalline hafnia", "design": {"dopant": "Po", "codopant": "Ge", "share": 75}, "added_cations_1e14_per_cm2": {"Ge": 5.44, "Po": 1.81}, "method": "Learned potentials made this structure. NEP89 quenched the two films, and PET-MAD relaxed them, and then, with every mass set to 25 u, melted the middle of the stack at 5000 K, held it at 3200 K for 4.5 ps, cooled it to 1400 K in 9 ps and then to 100 K, and relaxed it. r²SCAN at 500 eV (PAW, Γ point, dipole correction) then relaxed it for up to 12 steps, towards 0.12 eV/Å. Atoms tagged 0 stayed where the potentials put them, and those tagged 2 moved as one body. The undoped stacks' and crystalline oxides' values were calculated beforehand in the DFT code, with the same PAW files. A threshold shift is the vacuum step of a blank, which is the same stack with a layer of HfO₂, less this stack's.", "check_against_measurements": "This method missed its check: for six elements, differences between mean shifts were 0.32 V off, where 0.25 was allowed and predicting no change gives 0.44. That supports a large change's direction, and not its size. The other quantities are unchecked. No measured shift was compared for Ge. No measured shift was compared for Po.", "limits": "There is no silicon channel, gate metal or fixed charge, and the layer was put at the interface by hand. The potentials have no explicit long-range electrostatics. PET-MAD's energies favour large dipoles more than r²SCAN's do, so it probably exaggerates differences between layers. The slab's free faces can set its gap. The melt's height is fixed by an assumed volume for each oxide, which the added thickness mostly repeats.", "note": "This is one small glass. Its step scatters from glass to glass by 0.6 to 1.2 V, depending on the layer, so only the mean of many is a prediction. A state's shares are as the DFT code divides it among the atoms, and another division would give other shares.", "zero_of_the_shifts": "The blank only adds HfO₂ to HfO₂, which should shift nothing, yet its vacuum step lies 0.26 ± 0.05 V from that of the stack with no layer, for an unknown cause. So the zero of these shifts is unsure by about that much, and those from the blank were mostly more negative than the measured ones.", "threshold_shift_of_all_cells_V": {"mean": -0.609, "standard_error": 0.074, "cells": 126, "mean_from_the_stack_with_no_layer": -0.348}, "r2SCAN": {"vacuum_step_hafnia_less_silica_eV": 0.386, "slab_gap_eV": 2.217, "highest_filled_state_shares": {"Si": 0.0, "O": 0.95, "Hf": 0.05, "Ge": 0.0, "Po": 0.0}, "lowest_empty_state_shares": {"Si": 0.01, "O": 0.5, "Hf": 0.03, "Ge": 0.03, "Po": 0.42}, "threshold_shift_V": -1.778, "largest_force_left_eV_per_angstrom": 0.122, "dopants": {"Ge": {"effective_coordination_number": 3.89, "oxygen_bond_angstrom": 1.76, "share_of_its_oxygens_on_Si": 0.05, "share_of_its_oxygens_on_Hf": 0.82}, "Po": {"effective_coordination_number": 3.42, "oxygen_bond_angstrom": 2.065, "share_of_its_oxygens_on_Si": 0.0, "share_of_its_oxygens_on_Hf": 0.71}}, "Si_O_Si_bridges": 47, "oxygens_on_one_Si": 2, "O_O_bonds": 0}, "structure_from_the_learned_potentials": {"cell_angstrom": [10.5, 10.5, 29.0], "elements": "Si O O O O O O O O O Si Si O Si O O O O O Si O O Si Si Si O O Si O O O O O Si Si Si Si O O O Si O Si O O Si O Si O O O O O O O Si Si O O Si O Si Si O O Si O O O O O Si Hf Hf O Hf Hf O O O Hf O Hf O O O O O O O O O O O Hf Hf O O O O O O O O O O O Hf O O O Hf O Hf Hf O Hf O O Hf O Hf Hf O O Hf O O Hf O O Hf Hf O Hf O O O Hf O Hf O O Hf Ge O Po O O O Ge Ge O O Ge O O Ge O Po Ge O O O O O O O", "tags": "010010000000111110100001100110100011110101010110101010110010011000011110111212122212222222211122112221121221121212111212122211122111212111121221111111111111111111111111", "positions_angstrom": [[1.001, 0.464, 6.117], [0.868, 9.284, 9.893], [0.733, 9.462, 5.49], [10.414, 1.648, 5.775], [2.749, 9.026, 11.949], [9.079, 9.995, 8.454], [3.467, 5.588, 7.329], [7.79, 6.24, 5.129], [2.524, 7.428, 5.504], [0.857, 7.606, 7.442], [3.625, 1.691, 6.58], [9.263, 5.832, 5.712], [9.072, 1.598, 12.159], [4.002, 9.697, 12.735], [1.141, 2.597, 11.581], [7.982, 3.897, 12.121], [6.779, 6.18, 11.812], [1.061, 4.887, 7.678], [0.575, 10.47, 12.188], [0.24, 6.236, 8.072], [2.949, 3.075, 7.067], [9.174, 3.035, 7.808], [0.988, 7.881, 5.839], [7.979, 5.225, 11.233], [2.222, 3.727, 11.092], [4.939, 6.402, 5.181], [7.831, 2.153, 5.751], [0.053, 1.373, 11.514], [0.409, 6.43, 9.638], [4.55, 7.909, 7.261], [4.805, 1.848, 9.967], [6.599, 3.22, 7.808], [0.977, 0.293, 7.723], [2.572, 4.368, 7.941], [7.757, 2.392, 11.611], [0.078, 10.388, 8.979], [0.411, 6.264, 11.223], [7.246, 9.12, 10.336], [10.41, 6.859, 5.119], [5.285, 8.793, 12.132], [3.802, 6.824, 6.296], [7.819, 2.3, 9.992], [9.294, 2.764, 6.185], [7.913, 4.814, 9.637], [5.089, 1.95, 5.913], [5.667, 8.652, 10.551], [6.482, 7.494, 14.329], [7.906, 3.385, 8.786], [0.605, 7.709, 11.961], [3.947, 0.714, 7.814], [3.853, 9.853, 14.338], [9.305, 6.053, 7.336], [10.401, 1.175, 9.924], [6.349, 5.993, 7.291], [1.534, 5.14, 11.65], [4.709, 2.022, 11.579], [7.565, 9.588, 8.785], [6.233, 4.165, 5.354], [3.673, 3.321, 11.798], [6.339, 5.727, 5.684], [6.504, 0.295, 8.559], [4.974, 0.543, 9.024], [1.237, 9.152, 11.476], [2.498, 0.951, 5.669], [7.126, 8.416, 7.766], [6.422, 2.822, 6.222], [9.533, 4.225, 5.459], [9.376, 5.95, 11.549], [5.577, 7.303, 9.613], [8.679, 6.016, 14.096], [4.629, 9.695, 9.847], [5.906, 7.376, 7.996], [1.951, 7.854, 19.732], [8.459, 2.602, 19.776], [10.121, 0.953, 16.572], [8.812, 6.92, 23.452], [5.235, 8.535, 19.719], [1.808, 8.175, 21.868], [3.431, 9.284, 20.298], [1.811, 0.2, 22.063], [3.56, 9.587, 22.352], [5.31, 8.175, 21.87], [5.785, 3.332, 15.975], [0.064, 5.771, 23.876], [3.56, 2.964, 23.823], [8.811, 5.448, 22.066], [0.061, 8.21, 23.825], [5.309, 2.924, 21.866], [7.057, 2.963, 23.822], [7.06, 8.213, 23.827], [3.562, 0.524, 23.876], [4.65, 1.86, 17.15], [8.218, 9.942, 14.36], [5.201, 9.922, 18.3], [3.561, 4.336, 22.352], [0.061, 9.585, 22.354], [6.718, 1.735, 19.382], [3.798, 4.382, 16.169], [0.061, 2.962, 23.821], [7.06, 0.523, 23.881], [1.811, 2.925, 21.867], [7.766, 3.701, 15.561], [3.808, 6.921, 19.346], [3.561, 5.773, 23.879], [9.633, 1.173, 19.288], [8.81, 8.175, 21.87], [5.313, 0.199, 22.062], [3.572, 0.998, 15.533], [6.975, 8.886, 16.563], [5.31, 5.45, 22.063], [6.7, 7.173, 19.275], [7.06, 9.586, 22.356], [4.014, 0.735, 12.208], [1.812, 6.92, 23.45], [7.278, 5.36, 18.696], [9.068, 6.484, 18.825], [8.378, 10.306, 16.33], [8.81, 0.199, 22.067], [4.692, 6.939, 16.8], [5.311, 1.67, 23.45], [10.046, 8.235, 15.259], [8.81, 1.671, 23.452], [5.31, 6.92, 23.452], [7.059, 5.774, 23.876], [3.05, 4.051, 19.643], [0.503, 10.499, 18.495], [7.199, 4.294, 20.32], [0.061, 0.523, 23.877], [1.812, 1.672, 23.45], [1.858, 5.879, 17.587], [0.144, 9.184, 20.136], [8.666, 8.31, 19.631], [7.059, 4.336, 22.351], [0.81, 6.319, 19.912], [0.062, 4.336, 22.351], [7.371, 6.152, 16.619], [7.086, 9.42, 20.272], [4.11, 6.412, 13.012], [0.974, 7.184, 16.295], [1.813, 5.45, 22.06], [0.088, 5.069, 18.522], [3.557, 8.214, 23.822], [8.81, 2.925, 21.868], [3.792, 5.341, 18.048], [1.755, 2.874, 19.913], [1.016, 3.273, 17.69], [8.773, 8.119, 13.689], [2.003, 2.25, 15.027], [1.792, 1.221, 19.539], [7.057, 1.237, 16.72], [1.063, 2.008, 16.502], [5.814, 6.193, 13.29], [2.091, 0.608, 16.997], [5.661, 4.417, 17.842], [5.887, 0.98, 18.086], [9.158, 9.383, 17.995], [6.254, 2.04, 12.11], [8.552, 5.231, 15.639], [5.532, 4.791, 14.338], [3.222, 4.914, 14.26], [6.191, 7.436, 16.163], [8.767, 3.958, 18.283], [2.59, 3.971, 9.529], [0.164, 3.737, 20.165], [4.804, 2.238, 14.64], [2.108, 6.53, 14.863], [1.365, 8.532, 17.833], [10.111, 5.586, 16.425]]}, "structure_after_r2SCAN": {"cell_angstrom": [10.5, 10.5, 29.0], "elements": "Si O O O O O O O O O Si Si O Si O O O O O Si O O Si Si Si O O Si O O O O O Si Si Si Si O O O Si O Si O O Si O Si O O O O O O O Si Si O O Si O Si Si O O Si O O O O O Si Hf Hf O Hf Hf O O O Hf O Hf O O O O O O O O O O O Hf Hf O O O O O O O O O O O Hf O O O Hf O Hf Hf O Hf O O Hf O Hf Hf O O Hf O O Hf O O Hf Hf O Hf O O O Hf O Hf O O Hf Ge O Po O O O Ge Ge O O Ge O O Ge O Po Ge O O O O O O O", "tags": "010010000000111110100001100110100011110101010110101010110010011000011110111212122212222222211122112221121221121212111212122211122111212111121221111111111111111111111111", "positions_angstrom": [[1.001, 0.464, 6.117], [0.856, 9.262, 9.877], [0.733, 9.462, 5.49], [10.414, 1.648, 5.775], [2.726, 8.935, 11.921], [9.079, 9.995, 8.454], [3.467, 5.588, 7.329], [7.79, 6.24, 5.129], [2.524, 7.428, 5.504], [0.857, 7.606, 7.442], [3.625, 1.691, 6.58], [9.263, 5.832, 5.712], [9.126, 1.667, 12.151], [3.981, 9.607, 12.716], [1.204, 2.578, 11.549], [7.736, 3.851, 12.101], [6.956, 6.256, 11.833], [1.061, 4.887, 7.678], [0.577, 10.442, 12.164], [0.24, 6.236, 8.072], [2.949, 3.075, 7.067], [9.174, 3.035, 7.808], [0.988, 7.881, 5.839], [8.021, 5.169, 11.245], [2.307, 3.696, 11.082], [4.939, 6.402, 5.181], [7.831, 2.153, 5.751], [0.095, 1.372, 11.511], [0.378, 6.418, 9.638], [4.55, 7.909, 7.261], [4.792, 1.793, 9.975], [6.599, 3.22, 7.808], [0.977, 0.293, 7.723], [2.572, 4.368, 7.941], [7.739, 2.328, 11.598], [0.078, 10.382, 8.979], [0.469, 6.177, 11.216], [7.248, 9.108, 10.328], [10.41, 6.859, 5.119], [5.276, 8.745, 12.112], [3.802, 6.824, 6.296], [7.829, 2.284, 9.976], [9.294, 2.764, 6.185], [7.944, 4.804, 9.635], [5.089, 1.95, 5.913], [5.677, 8.611, 10.547], [6.542, 7.394, 14.359], [7.906, 3.385, 8.786], [0.558, 7.657, 11.917], [3.947, 0.714, 7.814], [3.861, 9.727, 14.309], [9.305, 6.053, 7.336], [10.413, 1.167, 9.923], [6.349, 5.993, 7.291], [1.665, 5.13, 11.612], [4.722, 1.91, 11.594], [7.565, 9.588, 8.785], [6.233, 4.165, 5.354], [3.739, 3.252, 11.792], [6.339, 5.727, 5.684], [6.504, 0.295, 8.559], [4.97, 0.506, 9.021], [1.215, 9.106, 11.461], [2.498, 0.951, 5.669], [7.126, 8.416, 7.766], [6.422, 2.822, 6.222], [9.533, 4.225, 5.459], [9.523, 5.629, 11.592], [5.596, 7.265, 9.607], [8.713, 5.902, 14.088], [4.639, 9.64, 9.813], [5.906, 7.376, 7.996], [2.098, 7.565, 19.724], [8.6, 2.344, 19.741], [10.115, 0.818, 16.439], [8.95, 6.591, 23.422], [5.378, 8.278, 19.694], [1.946, 7.846, 21.838], [3.561, 8.984, 20.263], [1.95, -0.129, 22.033], [3.699, 9.258, 22.322], [5.449, 7.846, 21.84], [5.921, 3.118, 15.958], [0.202, 5.442, 23.846], [3.699, 2.635, 23.793], [8.949, 5.119, 22.036], [0.199, 7.881, 23.795], [5.448, 2.595, 21.836], [7.195, 2.634, 23.792], [7.198, 7.884, 23.797], [3.7, 0.195, 23.846], [4.648, 1.685, 17.148], [8.389, 9.777, 14.454], [5.266, 9.743, 18.328], [3.699, 4.006, 22.322], [0.199, 9.256, 22.324], [6.836, 1.506, 19.343], [3.942, 4.168, 16.133], [0.2, 2.633, 23.791], [7.198, 0.194, 23.851], [1.95, 2.596, 21.837], [7.895, 3.541, 15.525], [3.952, 6.63, 19.326], [3.7, 5.444, 23.849], [9.718, 0.894, 19.16], [8.948, 7.846, 21.84], [5.451, -0.13, 22.032], [3.614, 0.872, 15.507], [7.006, 8.758, 16.574], [5.448, 5.12, 22.033], [6.835, 6.932, 19.191], [7.199, 9.257, 22.326], [3.949, 0.648, 12.182], [1.951, 6.591, 23.42], [7.424, 5.106, 18.676], [9.214, 6.213, 18.827], [8.403, 10.187, 16.408], [8.948, -0.13, 22.037], [4.793, 6.718, 16.79], [5.45, 1.342, 23.42], [10.312, 7.986, 15.105], [8.949, 1.342, 23.422], [5.449, 6.592, 23.422], [7.198, 5.445, 23.846], [3.178, 3.736, 19.6], [0.633, 10.22, 18.453], [7.334, 4.027, 20.278], [0.2, 0.194, 23.847], [1.95, 1.343, 23.42], [2.002, 5.6, 17.517], [0.279, 8.9, 20.086], [8.805, 8.041, 19.593], [7.198, 4.007, 22.321], [0.99, 6.001, 19.863], [0.2, 4.007, 22.321], [7.524, 6.021, 16.619], [7.229, 9.14, 20.231], [4.258, 6.204, 12.919], [1.154, 6.959, 16.274], [1.952, 5.121, 22.03], [0.23, 4.791, 18.479], [3.695, 7.885, 23.792], [8.948, 2.596, 21.838], [3.903, 5.06, 18.044], [1.888, 2.572, 19.926], [1.122, 3.038, 17.619], [8.881, 7.979, 13.728], [2.045, 2.096, 14.969], [1.904, 0.935, 19.485], [7.032, 1.132, 16.685], [1.072, 1.803, 16.419], [5.944, 6.092, 13.307], [2.086, 0.376, 16.89], [5.812, 4.18, 17.789], [5.892, 0.816, 18.093], [9.293, 9.108, 17.916], [6.283, 1.795, 12.075], [8.662, 5.079, 15.619], [5.681, 4.67, 14.339], [3.404, 4.744, 14.259], [6.286, 7.265, 16.197], [8.898, 3.698, 18.245], [2.642, 3.948, 9.512], [0.293, 3.424, 20.122], [4.859, 2.094, 14.595], [2.337, 6.355, 14.846], [1.518, 8.274, 17.813], [10.237, 5.39, 16.376]]}, "run_times": ["melt and quench of 2 cells with the learned potential PET-MAD, 64 runs (168 atoms): 3,401 to 5,595 s each on 4 vCPUs (AMD EPYC, Intel Xeon).", "r²SCAN relaxation, 128 runs (168 atoms): 415 to 2,333 s each on 16 vCPUs (AMD EPYC, Intel Xeon).", "HSE06 single point, 4 runs (168 atoms): 967 to 1,011 s each on 16 vCPUs (AMD EPYC)."]}